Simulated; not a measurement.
{"formula": "Cs3RbMg2Cl8", "space_group": "P-3m1", "property": "relaxed structure and formation energy", "method": {"name": "r²SCAN+rVV10", "program": "dft"}, "notes": ["A learned potential took the relaxation's first steps, and DFT finished it. No distortion of lower symmetry was looked for, except any that an order of spins or orbitals brings, so the crystal may be unstable against one.", "The hull is built from a list of measured and predicted phases of these elements, in the same method. Most of those were relaxed by a learned potential and then loosely by DFT, which in a few left the potential's cell as it was.", "A label such as Cs1 counts that element's sites, in the structure's order.", "The formation energy is relative to bcc Cs, bcc Rb, hcp Mg and Cl₂ molecules.", "Our list of phases has no other structure of this formula, so none was compared.", "The gap of a halide in r²SCAN+rVV10 is typically 25 to 35% too narrow, by our tests."], "values": {"formation_energy_eV_per_atom": -2.263, "energy_above_hull_meV_per_atom": 77, "cohesive_energy_eV_per_atom": 3.5, "band_gap_eV": 5.56, "gap_is_direct": true, "least_direct_gap_eV": 5.56, "density_g_per_cm3": 2.79, "volume_Å3_per_atom": 34.7, "magnetic_order": "none", "dimensions_of_bonding": 3, "is_polar": false, "nearest_neighbours_Å": {"Mg–Cl": 2.28, "Rb–Cl": 3.05, "Cs–Cl": 3.27}, "neighbours": {"Cs1": "6 Cl at 3.65 Å", "Cs2": "10 Cl (1 at 3.27, 3 at 3.86 and 6 at 3.88 Å)", "Rb": "6 Cl at 3.05 Å [RbCl₆ octahedron, angles 80 to 100°]", "Mg": "4 Cl (1 at 2.28 and 3 at 2.33 Å) [MgCl₄ tetrahedron, angles 102 to 116°]", "Cl1": "1 Mg at 2.28 Å and 1 Cs at 3.27 Å", "Cl2": "1 Mg at 2.33 Å, 1 Rb at 3.05 Å and 4 Cs (1 at 3.65, 1 at 3.86 and 2 at 3.88 Å)"}, "lowest_mixture_of_other_formulas": [{"formula": "CsMgCl3", "space_group": "P6_3/mmc", "share_of_atoms": 0.714, "formation_energy_eV_per_atom": -2.352, "structure_is_from": "the Materials Project"}, {"formula": "CsCl", "space_group": "Pm-3m", "share_of_atoms": 0.143, "formation_energy_eV_per_atom": -2.341, "structure_is_from": "the Materials Project"}, {"formula": "RbCl", "space_group": "Pm-3m", "share_of_atoms": 0.143, "formation_energy_eV_per_atom": -2.282, "structure_is_from": "the Materials Project"}], "energy_above_that_mixture_meV_per_atom": 77}, "structure": {"cell": {"a": 7.562, "c": 9.811}, "sites": [["Cs", "1a", 0, 0, 0], ["Cs", "2d", "1/3", "2/3", 0.378], ["Rb", "1b", 0, 0, 0.5], ["Mg", "2d", "1/3", "2/3", 0.8123], ["Cl", "2d", "1/3", "2/3", 0.0448], ["Cl", "6i", 0.1732, 0.8268, 0.7084]], "relaxed_in": "r²SCAN+rVV10", "before_relaxation": {"source": "a calculated one from the Alexandria database", "space_group": "P-3m1", "cell": {"a": 7.934, "c": 9.952}, "sites": [["Cs", "1a", 0, 0, 0], ["Cs", "2d", "1/3", "2/3", 0.3639], ["Rb", "1b", 0, 0, 0.5], ["Mg", "2d", "1/3", "2/3", 0.7957], ["Cl", "2d", "1/3", "2/3", 0.0287], ["Cl", "6i", 0.1761, 0.8239, 0.7026]]}}, "notes_on_the_results": {"notes": ["The RbCl in the mixture lies 5 meV per atom below its usual form, which is in space group Fm-3m (COD 9009736).", "No moments survive from a start with parallel spins.", "The band gap is direct, at Γ."], "on_the_method": {"known_error": "On compounds with a large volume per atom in our tests, it missed measured formation enthalpies by 0.06 eV per atom and volumes by 1.7% on average. Its competing phases and elements may have used any of our builds. Put on one zero, their energies agreed within 0.13 meV per atom in nine of ten, but about one magnetic run in fifty ended in another state."}}, "run_times": {"relaxation_and_ground_state": ["The learned potential PET-MAD, first guess at the structure, which DFT may not use (14 atoms): 13 s on 4 vCPUs (AMD EPYC).", "r²SCAN+rVV10 single point, 2 runs (14 atoms): 19 s (100 k-points) and 30 s (18 k-points, spin-polarised) on 4 vCPUs (Intel Xeon).", "r²SCAN+rVV10 relaxation (14 atoms, 18 k-points, 7 steps): 26 s on 4 vCPUs (Intel Xeon).", "r²SCAN+rVV10 single point with band energies (14 atoms, 18 k-points, bands at 24 k-points): 12 s on 16 vCPUs (Intel Xeon).", "r²SCAN+rVV10 single point with band energies (14 atoms, 18 k-points, bands at 6 k-points): 13 s on 4 vCPUs (Intel Xeon).", "Together these used 9.9 vCPU-minutes."]}}